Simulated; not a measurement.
{"formula": "Mg3Pd12In", "space_group": "P4/mmm", "property": "relaxed structure and formation energy", "method": {"name": "r²SCAN", "program": "dft", "known_error": "On alloys and other crystals with few anions or none in our tests, it missed measured formation enthalpies by 0.05 eV per atom and volumes by 1.5% on average. Its competing phases and elements may have used any of our builds. Put on one zero, their energies agreed within 0.13 meV per atom in nine of ten, but about one magnetic run in fifty ended in another state."}, "notes": ["A learned potential took the relaxation's first steps, and DFT finished it. No distortion of lower symmetry was looked for, except any that an order of spins or orbitals brings, so the crystal may be unstable against one.", "The hull is built from a list of measured and predicted phases of these elements, in the same method. Most of those were relaxed by a learned potential and then loosely by DFT, which in a few left the potential's cell as it was.", "In our tests the cohesive energies of 22 transition metals missed by 0.4 eV per atom on average, and a compound carries its elements' errors in proportion.", "The states at the Fermi level are averaged over about 0.1 eV.", "A label such as Mg1 counts that element's sites, in the structure's order.", "The formation energy is relative to hcp Mg, fcc Pd (ferromagnetic in r²SCAN, unlike the real metal; the moments lower that metal by about 10 meV per Pd atom) and tetragonal In.", "Our list of phases has no other structure of this formula, so none was compared."], "values": {"formation_energy_eV_per_atom": -0.461, "energy_above_hull_meV_per_atom": 17, "cohesive_energy_eV_per_atom": 4.01, "band_gap_eV": 0.0, "states_at_fermi_level_per_eV_per_atom": 0.85, "unenhanced_sommerfeld_coefficient_mJ_per_K2_per_mol_of_atoms": 2.0, "density_g_per_cm3": 9.88, "volume_Å3_per_atom": 15.39, "magnetic_order": "none", "dimensions_of_bonding": 3, "is_polar": false, "nearest_neighbours_Å": {"Pd–Pd": 2.77, "Mg–Pd": 2.78, "Pd–In": 2.79}, "neighbours": {"Mg1 and Mg2": "12 Pd at 2.78 to 2.79 Å [cuboctahedron]", "Pd1, Pd3 and Pd4": "8 Pd at 2.77 to 2.79 Å and 4 Mg at 2.78 to 2.79 Å [cuboctahedron]", "Pd2": "4 In at 2.79 Å and 8 Pd at 2.83 Å [cuboctahedron]", "Pd5": "2 Mg at 2.78 Å, 8 Pd (6 at 2.79 and 2 at 2.83 Å) and 2 In at 2.83 Å [cuboctahedron]", "In": "12 Pd (4 at 2.79 and 8 at 2.83 Å) [cuboctahedron]"}, "shortest_distances_of_other_pairs_Å": {"Mg–Mg": 3.93, "In–In": 3.94, "Mg–In": 3.99}, "lowest_mixture_of_other_formulas": [{"formula": "MgPd3", "space_group": "I4/mmm", "share_of_atoms": 0.75, "formation_energy_eV_per_atom": -0.471, "structure_is_from": "the Materials Project"}, {"formula": "Pd3In", "space_group": "I4/mmm", "share_of_atoms": 0.25, "formation_energy_eV_per_atom": -0.503, "structure_is_from": "the Materials Project"}], "energy_above_that_mixture_meV_per_atom": 17}, "structure": {"cell": {"a": 3.943, "c": 15.836}, "sites": [["Mg", "1a", 0, 0, 0], ["Mg", "2g", 0, 0, 0.2482], ["Pd", "1c", 0.5, 0.5, 0], ["Pd", "1d", 0.5, 0.5, 0.5], ["Pd", "2h", 0.5, 0.5, 0.2465], ["Pd", "4i", 0, 0.5, 0.1235], ["Pd", "4i", 0, 0.5, 0.3716], ["In", "1b", 0, 0, 0.5]], "relaxed_in": "r²SCAN", "before_relaxation": {"source": "a calculated one from the Alexandria database", "space_group": "P4/mmm", "cell": {"a": 4, "c": 15.92}, "sites": [["Mg", "1a", 0, 0, 0], ["Mg", "2g", 0, 0, 0.2483], ["Pd", "1c", 0.5, 0.5, 0], ["Pd", "1d", 0.5, 0.5, 0.5], ["Pd", "2h", 0.5, 0.5, 0.2465], ["Pd", "4i", 0, 0.5, 0.1236], ["Pd", "4i", 0, 0.5, 0.3714], ["In", "1b", 0, 0, 0.5]]}}, "notes_on_the_results": {"notes": ["The relaxed crystal is itself among the listed phases, one from Alexandria.", "No lower state came from starting with parallel or opposed spins."]}, "run_times": {"relaxation_and_ground_state": ["The learned potential PET-MAD, first guess at the structure, which DFT may not use (16 atoms): 11 s on 4 vCPUs (AMD EPYC).", "r²SCAN single point, 2 runs (16 atoms): 16 s (243 k-points, light settings) and 47 s (32 k-points, spin-polarised) on 4 vCPUs.", "r²SCAN single point, 21 runs (16 atoms): from 8 s to 23 s (both of those: 243 k-points, spin-polarised, light settings) on 16 vCPUs, summing to 5.0 min.", "r²SCAN relaxation (16 atoms, 196 k-points, 4 steps): 12 s on 16 vCPUs (AMD EPYC).", "r²SCAN single point with band energies (16 atoms, 196 k-points, bands at 111 k-points): 15 s on 16 vCPUs (AMD EPYC).", "Together these used 91 vCPU-minutes."]}}